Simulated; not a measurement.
{"formula": "La2Rh3GeSi4", "space_group": "P-4m2", "property": "relaxed structure and formation energy", "method": {"name": "r²SCAN", "program": "dft", "known_error": "On alloys and other crystals with few anions or none in our tests, it missed measured formation enthalpies by 0.05 eV per atom and volumes by 1.5% on average. Its competing phases and elements may have used any of our builds. Put on one zero, their energies agreed within 0.13 meV per atom in nine of ten, but about one magnetic run in fifty ended in another state."}, "notes": ["A learned potential took the relaxation's first steps, and DFT finished it. No distortion of lower symmetry was looked for, except any that an order of spins or orbitals brings, so the crystal may be unstable against one.", "The hull is built from a list of measured and predicted phases of these elements, in the same method. Most of those were relaxed by a learned potential and then loosely by DFT, which in a few left the potential's cell as it was.", "In our tests the cohesive energies of 22 transition metals missed by 0.4 eV per atom on average, and a compound carries its elements' errors in proportion.", "The states at the Fermi level are averaged over about 0.1 eV.", "A label such as Rh1 counts that element's sites, in the structure's order.", "The formation energy is relative to double hcp La, fcc Rh, diamond Ge and diamond Si.", "Our list of phases has no other structure of this formula, so none was compared."], "values": {"formation_energy_eV_per_atom": -0.899, "energy_above_hull_meV_per_atom": 87, "cohesive_energy_eV_per_atom": 5.57, "band_gap_eV": 0.0, "states_at_fermi_level_per_eV_per_atom": 0.45, "unenhanced_sommerfeld_coefficient_mJ_per_K2_per_mol_of_atoms": 1.07, "density_g_per_cm3": 7.13, "volume_Å3_per_atom": 17.96, "magnetic_order": "none", "dimensions_of_bonding": 3, "is_polar": false, "nearest_neighbours_Å": {"Rh–Si": 2.39, "Ge–Si": 2.54, "La–Si": 3.22}, "neighbours": {"La": "8 Si (4 at 3.22 and 4 at 3.23 Å), 6 Rh (4 at 3.26 and 2 at 3.30 Å) and 2 Ge at 3.30 Å", "Rh1": "4 Si at 2.54 Å, 4 Ge at 3.02 Å and 4 La at 3.30 Å", "Rh2": "5 Si (1 at 2.39 and 4 at 2.44 Å) and 4 La at 3.26 Å", "Ge": "4 Si at 2.54 Å, 4 Rh at 3.02 Å and 4 La at 3.30 Å", "Si1 and Si2": "4 Rh at 2.44 Å, 4 Si at 3.02 Å and 4 La at 3.22 Å", "Si3": "3 Rh (1 at 2.39 and 2 at 2.54 Å), 2 Ge at 2.54 Å and 4 La at 3.23 Å"}, "shortest_distances_of_other_pairs_Å": {"Rh–Rh": 3.83}, "lowest_mixture_of_other_formulas": [{"formula": "La2Rh3Si5", "space_group": "Ibam", "share_of_atoms": 0.667, "formation_energy_eV_per_atom": -0.997, "structure_is_from": "the Materials Project"}, {"formula": "LaRhGe3", "space_group": "I4mm", "share_of_atoms": 0.167, "formation_energy_eV_per_atom": -0.799, "structure_is_from": "the Materials Project"}, {"formula": "LaRh2Si2", "space_group": "I4/mmm", "share_of_atoms": 0.167, "formation_energy_eV_per_atom": -1.129, "structure_is_from": "the Materials Project"}], "energy_above_that_mixture_meV_per_atom": 87}, "structure": {"cell": {"a": 4.266, "c": 9.867}, "sites": [["La", "2g", 0, 0.5, 0.2553], ["Rh", "1a", 0, 0, 0], ["Rh", "2g", 0, 0.5, 0.6193], ["Ge", "1b", 0.5, 0.5, 0], ["Si", "1c", 0.5, 0.5, 0.5], ["Si", "1d", 0, 0, 0.5], ["Si", "2g", 0, 0.5, 0.8611]], "relaxed_in": "r²SCAN", "before_relaxation": {"source": "a calculated one from the Alexandria database", "space_group": "P-4m2", "cell": {"a": 4.286, "c": 9.888}, "sites": [["La", "2g", 0, 0.5, 0.2559], ["Rh", "1a", 0, 0, 0], ["Rh", "2g", 0, 0.5, 0.6193], ["Ge", "1b", 0.5, 0.5, 0], ["Si", "1c", 0.5, 0.5, 0.5], ["Si", "1d", 0, 0, 0.5], ["Si", "2g", 0, 0.5, 0.8607]]}}, "notes_on_the_results": {"notes": ["No lower state came from starting with parallel spins."]}, "run_times": {"relaxation_and_ground_state": ["The learned potential PET-MAD, first guess at the structure, which DFT may not use (10 atoms): 11 s on 4 vCPUs (Intel Xeon).", "r²SCAN single point, 5 runs (10 atoms): from 9 s (192 k-points, light settings) to 16 s (192 k-points, spin-polarised, light settings) on 4 vCPUs (AMD EPYC), summing to 63 s.", "r²SCAN relaxation (10 atoms, 216 k-points, 5 steps): 12 s on 4 vCPUs (AMD EPYC).", "r²SCAN single point with band energies (10 atoms, 256 k-points, bands at 126 k-points): 14 s on 16 vCPUs (AMD EPYC).", "Together these used 9.5 vCPU-minutes."]}}